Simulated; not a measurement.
{"formula": "SrNiSn2", "space_group": "Pnma", "property": "Mössbauer parameters", "of": {"nucleus": "119Sn"}, "method": {"name": "r²SCAN", "program": "dft", "known_error": "In our tests its isomer shifts missed 27 measured ones by 0.12 mm/s on average, and its splittings were typically a quarter off, and too large for tin(II)."}, "notes": ["The parameters are for atoms at rest. Velocities are for the γ ray of 23.87 keV. The splitting has the sign of eQVzz, for the excited level's tabulated quadrupole moment Q of −132 mb (Stone, IAEA, INDC(NDS)-0833, 2021). A site's number counts its element's sites in the structure's order.", "The isomer shift is against CaSnO₃ or SnO₂, from the density at the nucleus by a straight line that is fitted to the measured shifts of 27 sites. How well it ranks similar crystals hasn't been tested.", "Spin–orbit coupling is left out, which can move the gradients at and beside Sn. In our tests it moved some heavy elements' by next to nothing, and Bi's in Bi₂Se₃ by over half.", "Where the asymmetry is near 1, the signs and Vzz's axis say little."], "structure": {"cell": {"a": 7.753, "b": 4.479, "c": 11.462}, "sites": [["Sr", "4c", 0.167, 0.25, 0.1287], ["Ni", "4c", 0.4958, 0.25, 0.8596], ["Sn", "4c", 0.1298, 0.25, 0.4354], ["Sn", "4c", 0.1615, 0.25, 0.8279]], "relaxed_in": "r²SCAN", "starting_structure": "a calculated one from the Alexandria database"}, "values": {"sites": {"Sn1": {"isomer_shift_mm_per_s": 1.91, "quadrupole_splitting_mm_per_s": -1.13, "Vzz_1e21_V_per_m2": 12.3, "asymmetry": 0.82, "Vzz_axis": "at 51° to its shortest bond (to Ni)"}, "Sn2": {"isomer_shift_mm_per_s": 2.05, "quadrupole_splitting_mm_per_s": -1.38, "Vzz_1e21_V_per_m2": 16.1, "asymmetry": 0.46, "Vzz_axis": "along b"}}, "mean_isomer_shift_mm_per_s": 1.98}, "ground_state": {"method": "r²SCAN", "program": "dft", "energy_above_hull_meV_per_atom": 33, "magnetic_order": "none"}, "notes_on_the_results": {"notes": ["By Löwdin's projections, Sn1's valence shell holds 1.40 s and 2.82 p electrons, of which the p orbital along the axis of Vzz holds 0.85 electrons, and the two across it 0.99 each on average; Sn2's valence shell holds 1.40 s and 2.89 p electrons, of which the p orbital along the axis of Vzz holds 0.84 electrons, and the two across it 1.02 each on average. These counts move charge from anions to cations, so they compare only between sites with like neighbours, and to about 0.03 electron. In our tests an imbalance of under 0.2 electron followed the gradient poorly. In a few test crystals an s electron was worth about +3.6 mm/s of shift, and a p electron −0.4.", "The remaining notes are on the crystal's structure and ground state.", "The crystal lies 33 meV per atom above another structure of this formula, one from the Materials Project in space group Cmcm."]}, "run_times": {"this_property": ["r²SCAN single point with electric field gradients, 2 runs (16 atoms): 25 s (240 k-points) and 41 s (490 k-points) on 16 vCPUs (Intel Xeon).", "r²SCAN single point (16 atoms, 240 k-points): 41 s on 16 vCPUs (Intel Xeon).", "Together these used 29 vCPU-minutes."]}}